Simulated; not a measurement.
{"formula": "Y3SnN", "space_group": "Cmcm", "property": "Mössbauer parameters", "of": {"nucleus": "119Sn"}, "method": {"name": "r²SCAN", "program": "dft", "known_error": "These runs use the DFT code's usual PAW data, as the ground state did."}, "notes": ["The parameters are for atoms at rest. Velocities are for the γ ray of 23.87 keV. The splitting has the sign of eQVzz, for the excited level's tabulated quadrupole moment Q of −132 mb (Stone, IAEA, INDC(NDS)-0833, 2021).", "The hyperfine field rests on the calculated magnetic order, leaves out its orbital and dipolar parts, and isn't given as a value. At Sb in Pd₂MnSb it was 15% too large (Phys. Rev. C 13, OSTI 7362589).", "The isomer shift is against CaSnO₃ or SnO₂, from the density at the nucleus by a straight line that is fitted to the measured shifts of 27 sites. How well it ranks similar crystals hasn't been tested.", "Spin–orbit coupling is left out, which can move the gradients at and beside Sn. In our tests it moved some heavy elements' by next to nothing, and Bi's in Bi₂Se₃ by over half.", "The gradients are those of the magnetic state, whose order, uneven filling of the orbitals or slight distortion can give a site a gradient or an asymmetry that the structure's symmetry forbids."], "caution": "The crystal's structure or ground state is in some doubt; see the notes after the results.", "values": {"sites": {"Sn": {"isomer_shift_mm_per_s": 1.86, "quadrupole_splitting_mm_per_s": -1.59, "Vzz_1e21_V_per_m2": 18.8, "asymmetry": 0.34, "Vzz_axis": "along a", "contact_hyperfine_field_T": null}}}, "structure": {"cell": {"a": 3.666, "b": 12.78, "c": 9.675}, "sites": [["Y", "4c", 0, 0.042, 0.25], ["Y", "8f", 0, 0.3785, 0.0419], ["Sn", "4c", 0, 0.7465, 0.25], ["N", "4a", 0, 0, 0]], "relaxed_in": "r²SCAN", "starting_structure": "a calculated one from the Alexandria database"}, "ground_state": {"method": "r²SCAN", "program": "dft", "energy_above_hull_meV_per_atom": 77, "magnetic_order": "antiferromagnetic"}, "notes_on_the_results": {"notes": ["At Sn the calculation gives a contact hyperfine field of size 4.9 T.", "By Löwdin's projections in the DFT code, Sn's valence shell holds 1.37 s and 3.22 p electrons, of which the p orbital along the axis of Vzz holds 0.91 electrons, and the two across it 1.15 each on average. These counts move charge from anions to cations, so they compare only between sites with like neighbours, and to about 0.03 electron. In our tests such counts followed large changes of a gradient, but not always those of about 10%. In a few test crystals an s electron was worth about +3.6 mm/s of shift, and a p electron −0.4.", "The remaining notes are on the crystal's structure and ground state.", "Another structure of this formula, one built by analogy with a form of Sm₃SnN, in space group Pm-3m, lies 33 meV per atom below the crystal.", "DFT often gives a metal weak moments that the real one lacks, so this one's may not be real."]}, "run_times": {"this_property": ["r²SCAN single point with electric field gradients (20 atoms, 440 k-points, spin-polarised): 69 s on 16 vCPUs (Intel Xeon).", "r²SCAN single point with electric field gradients on a coarser k-mesh as a check (20 atoms, 192 k-points, spin-polarised): 2.0 min on 16 vCPUs (Intel Xeon).", "r²SCAN single point, 2 runs (20 atoms, 216 k-points, spin-polarised): 93 s to 3.2 min each on 16 vCPUs.", "Together these used 2.1 vCPU-hours."]}}